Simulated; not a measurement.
{"formula": "Na(CH4ON2)Cl·H2O", "space_group": "C2", "property": "surface energy and band edges", "of": {"face": "(1 0 0)", "termination": "H, with H at 0.17 Å and N at 1.01 Å beneath it as cut"}, "method": {"name": "r²SCAN+rVV10 on a slab, with HSE06 for the band edges that are marked so", "program": "dft", "known_error": "In our tests on ten faces, ionisation energies were on average 0.4 eV off in HSE06 and 0.8 in r²SCAN, and up to 1.1 and 1.7 too low (MgO), and seven faces' affinities 0.3 and 0.4 eV off on average, and up to 0.9 and 1.2; the surface energy is untested."}, "notes": ["Layers, chains or molecules can stay where the learned potential left them, with forces under the limit, so the outer atoms' moves are unsure.", "The cut isn't flat, but goes round some atoms.", "The cut breaks only hydrogen bonds, 12.4 H···Cl (2.38 to 2.46 Å) per nm², for the two new faces together.", "The slab is bare and stoichiometric. A learned potential (PET-OMat) chose its cut and starting positions, from which r²SCAN+rVV10 relaxed it, with its middle held. A reconstruction may have been missed.", "The remaining notes are on the crystal's structure and ground state.", "The gap in r²SCAN+rVV10 is typically 20 to 30% too narrow, by our tests."], "caution": "Some of these results are doubtful; see the notes after them.", "values": {"surface_energy_J_per_m2": 0.26, "ionisation_energy_eV": 5.65, "electron_affinity_eV": 0.14, "ionisation_energy_hse06_eV": 6.33, "electron_affinity_hse06_eV": -0.24, "tensile_surface_stress_averaged_over_directions_N_per_m": 0.2, "outer_atoms_move_out_from_slab_middle_A": {"H": -0.49}}, "structure": {"cell": {"a": 18.275, "b": 5.074, "c": 6.353, "beta": 109.27}, "sites": [["Na", "4c", 0, 0, 0.2379], ["C", "4c", 0.1622, 0.7943, 0.1704], ["O", "2a", 0, 0.3517, 0], ["O", "2b", 0, 0.6836, 0.5], ["O", "4c", 0.0895, 0.8001, 0.0839], ["N", "4c", 0.1976, 0.6233, 0.3338], ["N", "4c", 0.2073, 0.963, 0.105], ["H", "4c", 0.0433, 0.4763, 0.0413], ["H", "4c", 0.0441, 0.563, 0.5461], ["H", "4c", 0.165, 0.4971, 0.389], ["H", "4c", 0.1823, 0.0683, 0.9642], ["H", "4c", 0.2559, 0.6006, 0.3861], ["H", "4c", 0.2343, 0.4527, 0.8289], ["Cl", "4c", 0.117, 0.2161, 0.6066]], "relaxed_in": "r²SCAN+rVV10", "starting_structure": "a measured one from the Crystallography Open Database", "slab": {"atoms": 78, "thickness_A": 25.9, "surface_cell": {"a": 5.07, "b": 6.35, "gamma": 90.0}}}, "ground_state": {"method": "r²SCAN+rVV10", "program": "dft", "energy_above_hull_meV_per_atom": 20, "magnetic_order": "none"}, "notes_on_the_results": {"notes": ["Relaxing moves H atoms by up to 1.7 Å, so the values are of a face that has rearranged, and may no longer end as it was cut.", "The remaining notes are on the crystal's structure and ground state.", "Its volume ends 6% smaller than in the measured structure from which it began. The calculation leaves out thermal and zero-point expansion."]}, "run_times": {"this_property": ["The learned potential PET-OMat, first guess at the structure, which DFT may not use (26 atoms): 12 s on 4 vCPUs (AMD EPYC).", "The learned potential PET-OMat, screening and relaxations of candidate slabs, 4 runs: from 6.3 min (at most 200 atoms, 1 face) to 15 min (at most 128 atoms, 13 faces) on 16 vCPUs (AMD EPYC), summing to 38 min.", "r²SCAN+rVV10 relaxation in a fixed cell, 6 runs (cell with vacuum): from 31 s (52 atoms, 8 k-points, 12 steps) to 49 s (78 atoms, 12 k-points, 9 steps) on 16 vCPUs (AMD EPYC), summing to 4.2 min.", "r²SCAN+rVV10 single point, 13 runs: from 6 s (52 atoms, 6 k-points, cell with vacuum) to 29 s (78 atoms, 12 k-points, cell with vacuum) on 16 vCPUs (AMD EPYC), summing to 3.8 min.", "r²SCAN+rVV10 single point (26 atoms, 48 k-points): 22 s on 4 vCPUs (AMD EPYC).", "r²SCAN+rVV10 single point with band energies, 3 runs (78 atoms, bands at 22 k-points, cell with vacuum): from 52 s (16 k-points) to 64 s (12 k-points) on 16 vCPUs (AMD EPYC), summing to 3.0 min.", "r²SCAN+rVV10 single point with band energies, 2 runs (26 atoms, bands at 1 k-point): 13 s (30 k-points) and 16 s (36 k-points) on 4 vCPUs (Intel Xeon).", "HSE06 single point, 4 runs: from 15 s (26 atoms, 30 k-points) to 39 s (52 atoms, 6 k-points, cell with vacuum) on 16 vCPUs (AMD EPYC), summing to 1.8 min.", "Together these used 14 vCPU-hours.", "These runs were for 3 cuts of its faces together."]}}